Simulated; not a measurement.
{"formula": "Al(OH)2I·2H2O", "space_group": "C2/c", "property": "band gap", "method": {"name": "HSE06, without phonons or spin–orbit coupling, but for the values that name the coupling", "program": "dft"}, "notes": ["The change that spin–orbit coupling makes to the gap is from HSE06 made self-consistent with it.", "Coordinates of k are in the reciprocal axes of the conventional cell."], "structure": {"cell": {"a": 9.546, "b": 13.448, "c": 5.171, "beta": 121.73}, "sites": [["Al", "4e", 0, 0.0489, 0.25], ["O", "8f", 0.122, 0.0396, 0.6691], ["O", "8f", 0.1388, 0.1605, 0.2744], ["H", "8f", 0.0899, 0.2127, 0.1188], ["H", "8f", 0.2239, 0.0721, 0.8126], ["H", "8f", 0.2455, 0.1457, 0.2998], ["I", "4e", 0, 0.6468, 0.25]], "relaxed_in": "r²SCAN+rVV10", "starting_structure": "a measured one from the Crystallography Open Database"}, "values": {"band_gap_eV": 5.53, "gap_type": "direct", "valence_top_at": "Γ", "conduction_bottom_at": "Γ", "least_direct_gap_eV": 5.53, "band_gap_with_spin_orbit_eV": 5.26, "least_direct_gap_with_spin_orbit_eV": 5.26}, "ground_state": {"method": "r²SCAN+rVV10", "program": "dft", "energy_above_hull_meV_per_atom": 0, "band_gap_eV": 4.86, "band_gap_with_spin_orbit_eV": 4.62, "magnetic_order": "none"}, "notes_on_the_results": {"notes": ["The valence bands are as high at a point near k = (0, 0, 0.12), to within 0.01 eV."], "on_the_method": {"known_error": "In our tests on crystals other than halides to which it gave 4 to 6 eV, HSE06 missed 14 measured band gaps by 0.4 eV on average, nearly always too narrow, and 28 edges of absorption by as much, either way."}}, "run_times": {"this_property": ["HSE06 single point with band energies, 2 runs (24 atoms): 14 s (18 k-points, bands at 1 k-point) and 18 s (24 k-points, bands at 5 k-points) on 16 vCPUs (AMD EPYC).", "HSE06+SOC single point with band energies (24 atoms, 18 k-points, bands at 1 k-point): 89 s on 16 vCPUs (AMD EPYC).", "Together these used 32 vCPU-minutes."]}}